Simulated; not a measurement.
{"formula": "Fe5Ge3O12", "space_group": "Fdd2", "property": "refractive index and optical absorption", "method": {"name": "r²SCAN+U by independent particles, moved to HSE06's gap, without excitons, local fields, phonons or spin–orbit coupling", "program": "dft", "known_error": "We have no test on magnets, and in our tests on 54 other crystals with direct gaps over 1.2 eV, it missed the refractive index measured below the gap by 3% on average."}, "notes": ["In a magnet one shift for all transitions is crude, and those within an ion's own shell, which colour many such crystals, are missing.", "The onsets share the error of HSE06's gap. In our tests on 44 magnetic insulators of 3d metals, HSE06 missed the measured gap, mostly an edge of absorption, by 0.7 eV on average, and was usually too wide.", "The remaining notes are on the crystal's structure and ground state.", "In our tests on oxides, the gap in r²SCAN with a U missed measured ones by 0.5 eV on average, and was about as often too wide as too narrow.", "r²SCAN+U can choose the wrong magnetic order, or give one to a crystal that really has none.", "With a U, an order of the d orbitals can distort a crystal far more than it really does."], "caution": "The crystal's structure or ground state is in some doubt; see the notes after the results.", "values": {"refractive_index_at_long_wavelengths": 2.05, "electronic_permittivity": 4.2, "refractive_index_at_589_nm": 2.0, "refractive_index_at_589_nm_by_polarisation": {"along a": 2.01, "along b": 2.0, "along c": 1.98}, "birefringence_at_long_wavelengths": 0.016, "birefringence_at_589_nm": 0.028, "abbe_number": null, "onset_of_direct_absorption_at_1_per_μm_eV": 1.67, "onset_above_band_gap_eV": 0.08, "onset_of_direct_absorption_at_10_per_μm_eV": 1.75, "direct_absorption_at_589_nm_per_μm": 0, "efficiency_of_an_ideal_solar_cell_0.5_μm_thick_by_direct_absorption_percent": 15.6}, "structure": {"cell": {"a": 9.724, "b": 9.753, "c": 18.87}, "sites": [["Fe", "8a", 0, 0, 0], ["Fe", "8a", 0, 0, 0.2665], ["Fe", "8a", 0, 0, 0.5437], ["Fe", "16b", 0.0051, 0.2554, 0.146], ["Ge", "8a", 0, 0, 0.7705], ["Ge", "16b", 0.0459, 0.2018, 0.3962], ["O", "16b", 0.0776, 0.3613, 0.2266], ["O", "16b", 0.1016, 0.3656, 0.4187], ["O", "16b", 0.1093, 0.3748, 0.5754], ["O", "16b", 0.1126, 0.326, 0.0664], ["O", "16b", 0.1222, 0.1038, 0.4666], ["O", "16b", 0.1216, 0.3456, 0.8768]], "relaxed_in": "r²SCAN+U (U = 2.5 eV on Fe)", "starting_structure": "a calculated one from the Materials Project"}, "ground_state": {"method": "r²SCAN+U", "program": "dft", "energy_above_hull_meV_per_atom": 29, "magnetic_order": "antiferromagnetic", "kind_of_order_is_decided_in_this_method": false}, "notes_on_the_results": {"notes": ["Every transition is moved up by 0.52 eV, which makes the least direct gap 1.60 eV, as in HSE06. That is also its band gap, to within 0.02 eV.", "The transition across r²SCAN+U's least direct gap, at Γ, is forbidden or nearly so: its Kane energy 2|p|²/m is under 0.01 eV. No transition at that point up to 3.0 eV higher has a mean Kane energy of 1 eV.", "The polarisations' onsets lie close together: their spread, from where one reaches 1 per μm to where all do, is 0.05 eV.", "Up to 9 eV, the mean ε₂, smoothed by 0.1 eV, has 5 peaks, of which the lowest in energy and the most prominent are 1.4 at 1.8 eV, 1.0 at 3.2 eV, 1.7 at 4.1 eV and 3.1 at 7.1 eV.", "The mean index rises by 0.4499 from 656 to 486 nm, for an Abbe number of 2.2, which doesn't count, since the crystal absorbs at or near those wavelengths.", "Sunlight (AM1.5G) offers 26.0 mA/cm² above the band gap of 1.59 eV, of which a film 500 nm thick on a mirror, with no reflection at its front, absorbs 13.4. With only the radiative loss of a perfect absorber with that gap, a film's efficiency would be 15.6%.", "The remaining notes are on the crystal's structure and ground state.", "The crystal's relaxation began in space group I-42d with 40 atoms in the primitive cell, and didn't keep that symmetry.", "The magnetic order is undecided, since the lowest states are too close to rank with confidence."]}, "run_times": {"this_property": ["HSE06 single point with band energies (40 atoms, 3×3×3 k-mesh, bands at 7 k-points, spin-polarised): 5.0 min on 32 vCPUs (AMD EPYC).", "r²SCAN+U single point with independent-particle optics (40 atoms, 96 k-points, 348 bands, k·p interpolation between the k-points, spin-polarised): 6.4 min on 16 vCPUs (AMD EPYC).", "r²SCAN+U single point with independent-particle optics (40 atoms, 96 k-points, 1 k-point for the optics, 99 empty bands, spin-polarised): 7.2 min on 16 vCPUs (AMD EPYC).", "Together these used 6.3 vCPU-hours."]}}